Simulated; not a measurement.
{"formula": "CaWB4", "space_group": "Pbam", "property": "orbital make-up of the electronic states", "method": {"name": "r²SCAN, with Löwdin's projections of the states", "program": "our DFT code", "known_error": "In our tests on 61 crystals, our DFT code and VASP agreed within 0.05 eV on a centre and 1 point on a share nine times in ten, but another choice of orbitals often changes a share by 10 to 60% of itself, and typically moves a centre by 0.1 eV, or by 0.3 for an early metal's d and 0.7 for a metal's p."}, "notes": ["Our DFT code projects the states on free atoms' orbitals, made orthogonal by Löwdin's method, and our own script averages over energy, so counts and shares are approximate.", "A shell's centre is the mean energy of the middle 80% of its filled states, over all its element's atoms, and its marks are the means around their 10% and 90% points. Its count includes its share of the bonds, so a formally empty shell has one too.", "Energies are from the Fermi level, and states are counted down to −17 eV. A shell may have gaps between its marks, so its centre is a mean and needn't be a level. Weight in a distant band can pull a mark far out, and the centre too.", "Densities of states are of both spins, and are converged to about 5%, except beside narrow peaks and in dips. Those at the Fermi level are averaged over about 0.1 eV, so beside a steep edge they take in its tail.", "The rest of the states lies in shells that aren't named, such as most elements' outer s, or in no orbital, as between the atoms. Most metals' empty p shells aren't projected on, so their neighbours' counts and shares take in part of that weight.", "The empty d shell of Ca is projected on for the shares, and not for the counts.", "The d shell of Ca is wide enough to take in part of the neighbours' states, so its weight at the Fermi level can be too high.", "These states are calculated without spin–orbit coupling, which would split W 5d."], "caution": "The crystal's structure or ground state is in some doubt; see the notes after the results.", "values": {"filled_shells": {"W 5d": {"electrons_per_atom": 4.8, "centre_eV": -3.63, "lower_mark_eV": -8.5, "upper_mark_eV": -0.8}, "B 2p": {"electrons_per_atom": 2.6, "centre_eV": -4.11, "lower_mark_eV": -8.9, "upper_mark_eV": -1.4}}, "states_at_the_fermi_level_per_eV_per_atom": 0.081, "mean_states_per_eV_per_atom_in_ranges_from_the_fermi_level": {"−1.5 to 0 eV": 0.27, "−0.3 to 0 eV": 0.1, "0 to 0.3 eV": 0.29, "0 to 1.5 eV": 0.19}, "shares_at_the_fermi_level_percent": {"W 5d": 48, "B 2p": 32, "Ca 3d": 13, "the rest": 8}, "states_at_the_fermi_level_per_eV_per_atom_of_its_element": {"Ca 3d": 0.061, "W 5d": 0.23, "B 2p": 0.038}}, "structure": {"cell": {"a": 6.15, "b": 11.89, "c": 3.455}, "sites": [["Ca", "4g", 0.1248, 0.1509, 0], ["W", "4g", 0.1296, 0.4149, 0], ["B", "4h", 0.0232, 0.6936, 0.5], ["B", "4h", 0.1166, 0.5481, 0.5], ["B", "4h", 0.1328, 0.9683, 0.5], ["B", "4h", 0.209, 0.8137, 0.5]], "relaxed_in": "r²SCAN", "starting_structure": "a calculated one from the Alexandria database"}, "ground_state": {"method": "r²SCAN", "program": "our DFT code", "energy_above_hull_meV_per_atom": 49, "magnetic_order": "none"}, "notes_on_the_results": {"notes": ["Within 1.5 eV of the Fermi level the density of states, per eV and atom and averaged over about 0.1 eV, is highest (0.53) at +0.30 eV. It stays above half of that from +0.12 to +0.42 eV. Unaveraged, it is under 0.002, as in a gap or a very light band, from about +0.62 to +0.87 eV.", "The remaining notes are on the crystal's structure and ground state.", "The ground state's bands, in r²SCAN, touch or overlap only slightly, and that functional can close a real gap."]}, "run_times": {"this_property": ["Our DFT code, r²SCAN single point with density of states, 2 runs (24 atoms, 180 k-points, 1,254-point k-mesh for the density of states): 73 to 74 s each on 16 vCPUs (Intel Xeon).", "Of these, the runs added for the analysis of the shells (methods run: r²SCAN) used 20 vCPU-minutes.", "Of these, the runs added for the analysis of the Fermi level (methods run: r²SCAN) used 19 vCPU-minutes.", "A calculation may also rest on runs that weren't added for it."]}}